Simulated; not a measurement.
{"formula": "RbSeO2F", "space_group": "P2_1/m", "property": "orbital make-up of the electronic states", "method": {"name": "r²SCAN, with Löwdin's projections of the states", "program": "our DFT code", "known_error": "In our tests on 61 crystals, our DFT code and VASP agreed within 0.05 eV on a centre and 1 point on a share nine times in ten, but another choice of orbitals often changes a share by 10 to 60% of itself, and typically moves a centre by 0.1 eV, or by 0.3 for an early metal's d and 0.7 for a metal's p."}, "notes": ["Our DFT code projects the states on free atoms' orbitals, made orthogonal by Löwdin's method, and our own script averages over energy, so counts and shares are approximate.", "A shell's centre is the mean energy of the middle 80% of its filled states, over all its element's atoms, and its marks are the means around their 10% and 90% points. Its count includes its share of the bonds, so a formally empty shell has one too.", "What a shell has below the lowest energy that is counted, as in the 2s bands of N, O and F, is left out, so its count can be short.", "Energies are from the valence-band top, and states are counted down to −12 eV, or −17 for Rb 4p. A shell may have gaps between its marks, so its centre is a mean and needn't be a level. Weight in a distant band can pull a mark far out, and the centre too.", "The shares of the highest filled and the lowest empty state are means over any states that are degenerate with them. Those within 0.3 eV can differ, since a flatter band nearby can outweigh that state.", "The rest of the states lies in shells that aren't named, such as most elements' outer s, or in no orbital, as between the atoms. Most metals' empty p shells aren't projected on, so their neighbours' counts and shares take in part of that weight.", "These states are calculated without spin–orbit coupling, which would split Rb 4p and Se 4p.", "The remaining notes are on the crystal's structure and ground state.", "The gap in r²SCAN is typically 20 to 30% too narrow, by our tests."], "values": {"filled_shells": {"Rb 4p": {"electrons_per_atom": 6.0, "centre_eV": -8.17, "lower_mark_eV": -8.2, "upper_mark_eV": -8.1}, "Se 4p": {"electrons_per_atom": 2.1, "centre_eV": -4.32, "lower_mark_eV": -7.0, "upper_mark_eV": -1.2}, "O 2p": {"electrons_per_atom": 4.9, "centre_eV": -1.85, "lower_mark_eV": -5.1, "upper_mark_eV": -0.3}, "F 2p": {"electrons_per_atom": 5.6, "centre_eV": -3.59, "lower_mark_eV": -6.1, "upper_mark_eV": -2.0}}, "shares_within_0.3_eV_of_the_valence_band_top_percent": {"O 2p": 73, "Se 4p": 8, "F 2p": 6, "the rest": 13}, "shares_within_0.3_eV_of_the_conduction_band_bottom_percent": {"Se 4p": 56, "O 2p": 26, "F 2p": 8, "the rest": 9}, "shares_of_the_highest_filled_state_percent": {"O 2p": 68, "Se 4p": 9, "F 2p": 8, "the rest": 15}, "shares_of_the_lowest_empty_state_percent": {"Se 4p": 56, "O 2p": 27, "F 2p": 8, "the rest": 9}}, "structure": {"cell": {"a": 4.665, "b": 6.206, "c": 7.306, "beta": 106.83}, "sites": [["Rb", "2e", 0.1691, 0.25, 0.32], ["Se", "2e", 0.4136, 0.25, 0.8508], ["O", "4f", 0.3432, 0.0372, 0.7118], ["F", "2e", 0.8356, 0.25, 0.9041]], "relaxed_in": "r²SCAN", "starting_structure": "a calculated one, made by putting other elements into a structure from the Materials Project or the Crystallography Open Database and relaxing it with the learned potential PET-OMat"}, "ground_state": {"method": "r²SCAN", "program": "our DFT code", "energy_above_hull_meV_per_atom": 0, "magnetic_order": "none"}, "notes_on_the_results": {"notes": ["The highest energy at which Rb 4p holds most of the states is −7.96 eV, and the next band begins 1.90 eV above that."]}, "run_times": {"this_property": ["Our DFT code, r²SCAN single point with density of states (10 atoms, 96 k-points, 936-point k-mesh for the density of states): 10 s on 16 vCPUs (AMD EPYC)."]}}